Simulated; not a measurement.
{"formula": "Ti6IrPd5", "space_group": "Immm", "property": "plasma frequency and Fermi velocity", "method": {"name": "r²SCAN", "program": "The DFT code and BoltzTraP2 26.3.1", "known_error": "In our tests on 28 metals, its plasma frequencies missed the measured ones by 13% in the median and were mostly too high, most of all in the magnets Fe and FeSn, at 1.7 and 2.6 times the measured."}, "notes": ["BoltzTraP2 interpolated the bands from 13248 irreducible k-points. The sums over the Fermi surface are at 300 K, without spin–orbit coupling. The plasma frequency is Drude's, unscreened. All electrons are taken to have one mean free path λ, which isn't calculated. Correlations that make electrons heavier are left out.", "These are the figures of the magnetic order that is given, and can change much with that order.", "The remaining notes are on the crystal's structure and ground state.", "r²SCAN can give a metal moments that are too large, or that the real one lacks, and can choose the wrong order."], "structure": {"cell": {"a": 4.051, "b": 7.544, "c": 12.049}, "sites": [["Ti", "4g", 0, 0.2399, 0], ["Ti", "8l", 0, 0.2551, 0.3353], ["Ir", "2b", 0, 0.5, 0.5], ["Pd", "2c", 0.5, 0.5, 0], ["Pd", "4i", 0, 0, 0.1712], ["Pd", "4j", 0.5, 0, 0.3361]], "relaxed_in": "r²SCAN", "starting_structure": "a calculated one from the Alexandria database"}, "values": {"plasma_frequency_eV": 3.93, "rms_fermi_velocity_1e5_m_per_s": 3.47, "resistivity_times_mean_free_path_1e-16_ohm_m2": 11.9, "lowest_plasma_frequency_eV": 3.76, "highest_plasma_frequency_eV": 4.06, "resistivity_times_mean_free_path_along_best_axis_1e-16_ohm_m2": 10.7, "resistivity_times_mean_free_path_along_worst_axis_1e-16_ohm_m2": 13.4}, "ground_state": {"method": "r²SCAN", "program": "dft", "energy_above_hull_meV_per_atom": 26, "magnetic_order": "antiferromagnetic"}, "notes_on_the_results": {"notes": ["The plasma frequency is 4.06 eV along a, 3.95 along b and 3.76 along c, with a root mean square of 3.93. On their own k-mesh, these sums have 0.75 states per eV and atom at the Fermi level.", "The resistivity times λ is 10.7 × 10⁻¹⁶ Ω m² along a, 11.9 along b and 13.4 along c, with a harmonic mean of 11.9."]}, "run_times": {"this_property": ["r²SCAN single point with band energies, 101 runs (24 atoms, 270 k-points, spin-polarised): from 82 s (bands at 160 k-points) to 6.2 min (bands at 244 k-points) on 16 vCPUs, summing to 6.3 h.", "BoltzTraP2, band interpolation and Boltzmann transport, 5 runs (24 atoms): from 5 s (32 bands, 48 irreducible k-points) to 31 s (36 bands, 1,782 irreducible k-points) on 4 vCPUs, summing to 61 s.", "BoltzTraP2, band interpolation and Boltzmann transport, 2 runs (24 atoms, 36 bands): 96 s (4,888 irreducible k-points) and 11 min (13,248 irreducible k-points) on 32 vCPUs (AMD EPYC).", "Together these used 107 vCPU-hours."]}}